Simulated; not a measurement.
{"formula": "Sr2PtGa10", "space_group": "I4/mmm", "property": "optical response and colour of a metal", "method": {"name": "r²SCAN", "program": "dft", "known_error": "In our tests on 21 metals, its reflectance near 633 nm missed the measured one by 4 percentage points in the median, but by 19 to 28 in copper, TiN and AuAl₂, and in an earlier test by 38 in VN."}, "notes": ["The spectrum is that of independent particles, without local fields or spin–orbit coupling. The free electrons' damping isn't calculated, but taken as 0.1 eV. The transitions between bands are smeared by 0.1 eV, and their lifetimes, which would smooth peaks and dips, are left out.", "A reflectance is a flat surface's at normal incidence, and the colour is that of its mirror reflection in daylight. They and ε are means over polarisations. The film is free-standing and has that mean ε, and the sunlight is AM1.5G. The sphere is far smaller than the wavelength, and a value for a range is a mean over photon energy. The dip is the lowest clear local minimum from 390 to 750 nm, and its place is only rough.", "The lowest plasmon is taken as the first energy at which ε₁ rises through zero with an ε₂ under 2, or under 5 if that zero is sharp. The strongest peak of energy loss can lie far higher. Over 8 eV ε₁ often grazes zero, so the plasmon can be many eV wide, and another zero could have counted. Its energy hasn't been tested against measurement."], "values": {"unscreened_plasma_energy_of_free_electrons_eV": 4.77, "least_unscreened_plasma_energy_over_polarisations_eV": 3.04, "polarisation_of_plasmon_and_onset": "across c", "lowest_plasmon_eV": 13.45, "interband_onset_eV": null, "reflectance_percent": {"450 nm": 59, "550 nm": 56, "633 nm": 55, "650 nm": 55}, "permittivity_at_633_nm": {"ε1": 0.86, "ε2": 21}, "dip_in_reflectance": {"wavelength_nm": 730, "reflectance_percent": 54}, "interband_ε2": {"0.5 eV": 55, "0.75 eV": 51, "1 eV": 33, "1.25 eV": 26, "1.5 eV": 18, "2 eV": 20, "3 eV": 17, "5 eV": 6.3}, "colour_CIELAB": {"L*": 80, "a*": 0, "b*": -2, "C*": 2}, "sunlight_absorbed_by_an_opaque_piece_percent": 37, "daylight_through_a_10_nm_film_percent": 20, "width_of_hyperbolic_range_eV": 0.0, "absorption_of_a_small_sphere_in_water_um2_per_um3": {"400 to 700 nm": 12, "700 to 1350 nm": 5.6}, "mean_interband_ε2_from_800_to_2500_nm": 36}, "structure": {"cell": {"a": 4.386, "c": 27.009}, "sites": [["Sr", "4e", 0, 0, 0.1469], ["Pt", "2a", 0, 0, 0], ["Ga", "4d", 0, 0.5, 0.25], ["Ga", "4e", 0, 0, 0.3032], ["Ga", "4e", 0, 0, 0.3958], ["Ga", "8g", 0, 0.5, 0.0507]], "relaxed_in": "r²SCAN", "starting_structure": "a guess, made by putting other elements into another crystal's structure, and relaxing or resizing it with learned potentials"}, "ground_state": {"method": "r²SCAN", "program": "dft", "energy_above_hull_meV_per_atom": 0, "magnetic_order": "none"}, "notes_on_the_results": {"notes": ["The free electrons' plasma energy is 4.77 eV (5.4 across c and 3.0 along c). The plasmon is given for light polarised across c, where the crystal conducts best. With the transitions between bands, the lowest plasmon lies at 13.45 eV, where that polarisation's ε₁ rises through zero and ε₂, with the free electrons' part, is 0.34.", "Up to 8 eV, the mean ε₂ of the transitions between bands has a local peak of 23 at 2.4 eV. For light polarised across c, the ε₂ of the transitions between bands is already over 1 at 0.3 eV, the lowest energy that is looked at, so no onset is given. A clear window, in which it stays under 1 just above the plasmon, is looked for only where the plasmon lies under 5 eV.", "At 633 nm, by axis, ε is −4.5 + 22i across c and 12 + 17i along c. Depending on the polarisation, it reflects 59% across c and 46% along c, a contrast of 14 points by the unrounded values.", "The absorption of a small sphere of it in water has no strong, clear peak between 0.5 and 5 eV, but rises to 79 μm² per μm³ by 5 eV. The sphere's plasmon needs ε₁ near −3.5 and a small ε₂.", "From 1.51 eV to 2.67 eV, ε₁ is negative for one polarisation and positive for another. But to count as hyperbolic it has to be larger in size than ε₂ in both, and no such range is 0.05 eV wide. Within that stretch it comes nearest at 1.61 eV, where ε is −5.8 + 21i across c and 4.0 + 14i along c."]}, "run_times": {"this_property": ["r²SCAN single point with independent-particle optics (13 atoms, 256 k-points, 128-point k-mesh for the optics, 175 bands, k·p interpolation between the k-points): 2.1 min on 4 vCPUs (AMD EPYC)."]}}